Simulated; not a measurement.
{"formula": "Sr3GeO5", "space_group": "P4/ncc", "property": "point defect", "of": {"defect": "Cl on O's site", "site": ["O", "4c", 0.25, 0.25, 0.2079]}, "method": {"name": "DD-RSH-CAM supercell at one k-point, with the atoms held where r²SCAN left them after a search in PBEsol, and corrected for its size", "program": "VASP 6.6.1, with our DFT code for the band gap and the permittivities, and pydefect 0.10.1 for the correction", "known_error": "Seventeen donors' levels were 0.19 eV from measured ones on average, but the six deeper than 0.1 eV were 0.4 off and the worst 1.7."}, "notes": ["Charges from +1 to −1 were calculated, in a supercell of 72 atoms whose images lie 10.0 Å apart. There, at one mean-value k-point, away from Γ, VASP relaxed twelve defect structures with PBEsol, and then, with r²SCAN, the best at each charge that the defect held. A relaxation stops, often at its first step in the second functional, once it is predicted to gain under 4 meV more in the first or 8 meV in the second, and that gain is counted. One that runs out of steps may have up to 50 meV left. The size correction (after Kumagai and Oba) uses a static permittivity of 11.0 to 14.0 by axis. Of two sites it is on the one that is lowest at a charge of +1, by 2.71 eV in PBEsol. Its other charges were started only there, and on another site its levels may differ.", "VASP then ran DD-RSH-CAM on four of the defect's structures and on the perfect cell, with the atoms held. Those are the states that were stable in r²SCAN or might become so, and the hybrid hasn't tested any other charge. The valence-band top is the perfect cell's highest level, moved by r²SCAN's step from its k-point to the true top, and the gap of 6.3 eV is DD-RSH-CAM's by our DFT code. DD-RSH-CAM's share of exact exchange falls from 100% at short range to 30% at long range, which is the inverse of the crystal's electronic permittivity, and is half way between at 0.3 Å.", "Only the nearest neighbours are listed, so longer bonds may be left out.", "In our tests on nine oxides of Zn, Cd or main-group metals, DD-RSH-CAM's gap was always wider than the measured one, by 0.7 eV on average. So this gap may be too wide, and levels may lie nearer one edge or both than is given.", "The remaining notes are on the crystal's structure and ground state.", "The gap in r²SCAN is typically 20 to 30% too narrow, by our tests."], "caution": "Some of these results are doubtful; see the notes after them.", "values": {"host_band_gap_eV": 6.31, "stable_charges": [1, -1], "transition_levels": [{"charges": "+1/-1", "above_valence_band_eV": 5.57, "below_conduction_band_eV": 0.74}]}, "structure": {"origin_choice": 2, "cell": {"a": 7.073, "c": 11.117}, "sites": [["Sr", "4c", 0.25, 0.25, -0.0114], ["Sr", "8f", 0.0559, 0.9441, 0.25], ["Ge", "4b", 0.75, 0.25, 0], ["O", "4c", 0.25, 0.25, 0.2079], ["O", "16g", 0.163, 0.5755, 0.4023]], "relaxed_in": "r²SCAN", "starting_structure": "a calculated one from the Materials Project"}, "ground_state": {"method": "r²SCAN", "program": "our DFT code", "energy_above_hull_meV_per_atom": 6, "magnetic_order": "none"}, "notes_on_the_results": {"notes": ["As the Fermi level rises through the gap, the defect's charge goes from +1 to −1. (+1/−1) lies 5.57 eV above the valence-band top and 0.74 eV below the conduction-band bottom. It takes more than one electron at once (negative U), and there the charge 0 lies 0.43 eV higher.", "Counting from the valence-band top, the study from r²SCAN's energies, in HSE06's gap of 4.6 eV, has (+1/0) at 3.94 eV; (0/−1) unsettled at 4.29 eV. That puts (+1/0) 0.69 eV below HSE06's conduction-band bottom. That study's energy at a charge of 0 isn't plain r²SCAN's, whose self-interaction tends to spread a carrier. The trapped electron's energy is taken from its orbital, as calculated in the same structure without that carrier. Not all of that study's levels are settled.", "At a charge of +1, it has 6 Sr at 2.83 to 3.29 Å and 8 O at 3.24 to 3.37 Å, where O had 6 Sr at 2.44 to 3.12 Å and 8 O at 3.22 to 3.40 Å. At a charge of −1, it has 6 Sr at 2.86 to 3.30 Å and 7 O at 3.18 to 3.41 Å, where O had 6 Sr at 2.44 to 3.12 Å and 7 O at 3.22 to 3.40 Å, and one O atom has moved 0.8 Å away from the defect's site.", "At a charge of −1, DD-RSH-CAM leaves a force of 1.0 eV/Å, net of any in the perfect cell, on an atom, so that state might gain up to some tenths of an eV by relaxing. With self-interaction taken out, the study in r²SCAN traps an electron 0.69 eV from the conduction-band bottom, at a charge of 0. Methods can differ by half an eV or more on such a carrier, even on one structure.", "At a charge of −1 the extra electrons spread widely from each of the search's usual starting structures that settled in PBEsol, whose conduction band lies too low. So four distorted starting structures were relaxed again at a k-point where that band lies 0.88 eV higher. The lowest structure that kept those electrons localised was relaxed in r²SCAN at the usual k-point, and kept them there too.", "The remaining notes are on the crystal's structure and ground state.", "The crystal's relaxation moved far from the starting structure."]}, "run_times": {"this_property": ["Our DFT code, r²SCAN DFPT permittivity and Born charges with their ground state (36 atoms, 16 k-points, further k-points of its own for the field's response): 42 s on 16 vCPUs (AMD EPYC).", "Our DFT code, RPA@r²SCAN dielectric matrix at one q-point with its ground state (36 atoms, 2 k-points, 2,320 empty bands, 100 eV screening cutoff): 5.5 min on 16 vCPUs (Intel Xeon).", "Our DFT code, DD-RSH-CAM single point (36 atoms, 18 k-points): 4.3 min on 16 vCPUs (Intel Xeon).", "Our DFT code, DD-RSH-CAM's screened stand-in single point with band energies (36 atoms, 18 k-points, bands at 1 k-point): 99 s on 16 vCPUs (AMD EPYC).", "Our DFT code, r²SCAN single point (36 atoms, 16 k-points): 11 s on 4 vCPUs (AMD EPYC).", "Our DFT code, HSE06 single point with band energies (36 atoms, 18 k-points, bands at 1 k-point): 2.1 min on 16 vCPUs (AMD EPYC).", "Our DFT code, r²SCAN single point with band energies (36 atoms, 32 k-points, bands at 4 k-points): 17 s on 4 vCPUs (AMD EPYC).", "Our DFT code, r²SCAN DFPT Γ-point phonons, permittivity and Born charges with their ground state (36 atoms, 16 k-points, further k-points of its own for the field's response): 82 s on 16 vCPUs (AMD EPYC).", "pydefect, finite-size charge corrections, 17 runs: 2 to 3 s each on 4 vCPUs, summing to 37 s.", "Its runs, timed or not, include those on the perfect crystal, and the semilocal search for the defect's structures."]}}